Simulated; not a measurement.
{"step": "Si• + H₂ → Si–H + H", "site": "a dangling bond on Si, backed by two Si and one O", "place": "0.5 Å into the Si from interface 4, the lower (001) face of Si under SiO₂", "stack": "HfO₂/SiO₂ on Si(001)", "series": ["a molecule that passivates one dangling bond and frees an H atom (at H114, a dangling bond on Si, backed by two Si and one O) in a stack of HfO₂/SiO₂ on Si(001), by the molecule", "the step X• + H₂ → X–H + H (X is the site's own atom), at the dangling bonds in a stack of HfO₂/SiO₂ on Si(001)", "X• + H₂ → X–H + H (X is the site's own atom), at the dangling bond that H114 leaves in a stack of HfO₂/SiO₂ on Si(001), and in stacks of the same bonding, by the high-κ layer's share of Zr", "X• + H₂ → X–H + H (X is the site's own atom), at the dangling bond that H114 leaves in a stack of HfO₂/SiO₂ on Si(001), and in stacks of the same bonding, by the channel's share of Ge"], "model": "The clean cell has 289 atoms and is 10.9 × 10.9 Å in the plane. It repeats 16 Å of Si, 6 Å of amorphous SiO₂, 10 Å of amorphous HfO₂ and 6 Å of amorphous SiO₂, with no vacuum. The cell is a periodic stack of 16 Å of Si(001), at its own r²SCAN lattice in the plane, and 10 Å of amorphous HfO₂, of about 9.5 g/cm³, with 6 Å of amorphous SiO₂ between them on each side. The channel's two faces have 24 Si–O and 4 Si–H bonds, and 2 Si–Si between their own atoms. The film has just enough oxygen to close every shell. The learned potentials NEP89 and PET-MAD melted the film and cooled it over about 160 ps, with restraints that kept the faces' chosen bonds, the layers and a small dipole, and kept it from crystallising. It was chosen from several such quenches for a clean gap and a weak field in the channel, in r²SCAN. r²SCAN made and undid 24 defects in it, to let it settle, and relaxed its atoms and its period. A real interface has many local structures, and this is only one model.", "method": "Plane-wave PAW DFT in our DFT code, with waves that fade out about a cutoff of 510 eV and end at 561, the one k-point (¼, ¼, ¼) and 0.01 eV of Gaussian smearing. A model of springs sketched routes for this step, with its possible partners and the sides from which they meet. A learned potential followed those, and proposed 2 routes. The meta-GGA r²SCAN took a single point at each one's top, and relaxed the ends of each, with all atoms free in a fixed lattice. It ran a climbing-image nudged elastic band of five inner images on 1 of them. The screened hybrid HSE06 then relaxed that route's ends and band again. The values in the double range-separated hybrid HISS and the long-range corrected hybrid LC-ωPBE are single points on HSE06's structures. The values in r²SCAN+rVV10 and the GGA RPBE are single points on r²SCAN's structures. The periodic images of each stage's fitted dipole are removed by this study's own model of layered dielectrics. Every functional's start, top and end were solved with a search for lower electronic states. This is one step at one site of one model, and another mechanism can be lower. The energies have no vibrations, tunnelling or temperature.", "known_errors": "Against 10 measured activation energies of H₂'s reaction with dangling bonds and of the H's loss, with zero-point terms, HSE06 was 0.35 eV off on average (16% of their size). That missed our marks, but beat predicting no change between like cases. The others' mean misses were: HISS 0.36 eV (17%), r²SCAN 0.39 eV (18%). At the Si and Ge of a channel, its barriers counted from H₂ in the gas were on average 0.33 eV too low (21%), and its energies to free an H atom 0.48 eV too high (18%). Some of the measured barriers count from H₂ dissolved in the oxide, which could move that first error by 0.1 eV (6%) either way. Those are all in Si, SiGe, SiC or SiO₂, and no other material's, passivant's or step's energy was checked. In 162 cases drawn at random, a wider search from another seed found a top over 0.1 eV lower in r²SCAN for 11, by up to 1.05 eV (65% of its barrier). In 124 cases, VASP's r²SCAN barrier on the same structures differed by 0.01 eV on average (0.9%). A site alone was relaxed once from the clean stack's structure, with no search for lower forms. ", "notes": ["In HSE06 and r²SCAN the H that is given off ends bonded to Hf266, and not as a free atom.", "In HSE06, HISS, r²SCAN, r²SCAN+rVV10 and RPBE the end has a hole in the stack's own bands, or on atoms further from the site. Its energy then may depend on this thin cell, so no barrier or reaction energy uses it.", "In LC-ωPBE the end has spin or a change of bonds elsewhere in the stack. Its energy then depends on this thin cell, so no barrier or reaction energy uses it."], "conventions": "The reaction energy is the end's less the start's. Each is this route's own local minimum, with the reactants or the products side by side, and their lowest form can lie well under it. Atoms keep their numbers in the clean stack, but for added ones and the site's own H, which follow those, and z runs across the layers. Each near atom is given in one periodic image, so a bond may cross the cell's edge. An IAO charge is an atom's charge in our DFT code's intrinsic atomic orbitals.", "bonds_in_HSE06": {"broken": ["H290–H291"], "formed": ["Si4–H290", "Hf266–H291"]}, "barrier_eV": {"HSE06": 1.02, "HISS": 1.01, "LC-ωPBE": 1.0, "r²SCAN": 1.01, "r²SCAN+rVV10": 1.02, "RPBE": 1.07}, "eV over the neutral dangling bond alone and H₂ in the gas": {"start": {"HSE06": -0.11, "HISS": -0.15, "LC-ωPBE": -0.11, "r²SCAN": -0.18, "r²SCAN+rVV10": -0.28, "RPBE": 0.07}, "top": {"HSE06": 0.91, "HISS": 0.86, "LC-ωPBE": 0.89, "r²SCAN": 0.84, "r²SCAN+rVV10": 0.74, "RPBE": 1.14}}, "eV over the neutral passivated site alone and a free H atom": {"start": {"HSE06": -1.0, "HISS": -0.97, "LC-ωPBE": -0.89, "r²SCAN": -1.19, "r²SCAN+rVV10": -1.27, "RPBE": -1.01}, "top": {"HSE06": 0.01, "HISS": 0.04, "LC-ωPBE": 0.1, "r²SCAN": -0.18, "r²SCAN+rVV10": -0.26, "RPBE": 0.05}}, "reaction_energy_between_the_separated_parts_eV": {"HSE06": 0.89, "HISS": 0.82, "LC-ωPBE": 0.79, "r²SCAN": 1.02, "r²SCAN+rVV10": 1.0, "RPBE": 1.09}, "agreement_of_the_functionals": {"spread_of_the_barrier": "0.07 eV, or 7% of HSE06's barrier"}, "paths": {"HSE06": {"distance_along_it_angstrom": [0.0, 0.89, 1.58, 2.51, 3.15, 4.24, 5.08], "uncorrected_energy_eV": [0.0, 0.06, 0.14, 0.3, 1.02, 0.94, 0.51], "lengths_angstrom": {"Si4–H290": [3.64, 3.14, 2.69, 2.17, 1.52, 1.49, 1.48], "Hf266–H291": [2.56, 3.03, 3.33, 3.48, 3.25, 2.56, 1.87], "H290–H291": [0.76, 0.75, 0.75, 0.77, 1.54, 2.7, 3.17]}}, "r²SCAN": {"distance_along_it_angstrom": [0.0, 0.77, 1.61, 2.5, 3.19, 4.07, 4.84], "uncorrected_energy_eV": [0.0, 0.05, 0.17, 0.34, 1.02, 0.62, 0.3], "lengths_angstrom": {"Si4–H290": [3.65, 3.23, 2.66, 2.12, 1.52, 1.48, 1.48], "Hf266–H291": [2.56, 2.92, 3.22, 3.42, 3.03, 2.09, 1.87], "H290–H291": [0.75, 0.75, 0.75, 0.77, 1.68, 2.61, 3.16]}}}, "hydrogen's_vibrations_in_r²SCAN": {"moving_atoms_with_all_others_held": ["H290", "H291"], "harmonic_modes_per_cm": {"start": [236, 260, 321, 396, 738, 4252], "top": ["338i", 236, 316, 656, 687, 1875], "end": [543, 641, 720, 730, 1622, 2178], "H₂ in the gas": [4437]}, "zero_point_energy_to_add_eV": {"barrier": {"H": -0.151, "D": -0.107}, "top_over_H₂_in_the_gas": {"H": -0.04, "D": -0.03}, "reverse_barrier": {"H": -0.165, "D": -0.117}, "reaction_energy": {"H": 0.014, "D": 0.01}}}, "rates": {"about": "Estimates as (kT/h) exp(−barrier/kT), with any zero-point term above, and with no entropy or tunnelling. They are for atoms that already lie as at that end, so the supply of a reactant isn't in them. A barrier under 0.15 eV has none, nor has a path with no top between its ends, or an end that is held or that lies over a dip. The isotope ratio is from the harmonic partition functions of the modes above. An error of 0.1 eV is a factor of 18 at 125 °C, and of 6 at 400 °C.", "forward at 125 °C": {"log10_per_second": {"HSE06": 1.9, "HISS": 2.0, "LC-ωPBE": 2.2, "r²SCAN": 2.0, "r²SCAN+rVV10": 1.9, "RPBE": 1.3}, "spread_in_decades": 0.9, "rate_over_that_with_D_for_every_moving_H": 4.8}, "forward at 400 °C": {"log10_per_second": {"HSE06": 6.6, "HISS": 6.7, "LC-ωPBE": 6.8, "r²SCAN": 6.7, "r²SCAN+rVV10": 6.6, "RPBE": 6.3}, "spread_in_decades": 0.5, "rate_over_that_with_D_for_every_moving_H": 2.8}}, "electrons_in_HSE06": {"gap of Si, eV": 1.13, "start": {"iao_charges": {"H290": 0.03, "H291": 0.03, "Si4": 0.52}, "hirshfeld_spins": {"Si4": 0.58}, "localised orbitals over the valence edge of Si": [{"eV": -0.24, "spin": "up", "filling": 1.0, "largest_shares": {"Si4": 0.39, "Si10": 0.08, "Si15": 0.07}}, {"eV": 1.47, "spin": "down", "filling": 0.0, "largest_shares": {"Si4": 0.22, "Si10": 0.05, "Si15": 0.05}}]}, "top": {"iao_charges": {"H290": -0.11, "H291": -0.02, "Si4": 0.71}, "hirshfeld_spins": {"H291": 0.68}, "localised orbitals over the valence edge of Si": [{"eV": 1.74, "spin": "down", "filling": 0.0, "largest_shares": {"H291": 0.26, "Si4": 0.04, "H290": 0.04}}]}, "end": {"iao_charges": {"H290": -0.08, "H291": -0.37, "Si4": 0.72}, "hirshfeld_spins": {"Si11": 0.03, "Si12": 0.03, "Si3": 0.03, "Si8": 0.03}}}, "ends_in_HSE06": {"start": [{"atom": "H290", "bonds_angstrom": {"H291": 0.755}}, {"atom": "H291", "bonds_angstrom": {"H290": 0.755}}, {"atom": "Si4", "bonds_angstrom": {"O110": 1.639, "Si10": 2.335, "Si15": 2.343}, "bond_angles_degrees": [103.8, 103.9, 115.4]}], "end": [{"atom": "H290", "bonds_angstrom": {"Si4": 1.481}}, {"atom": "H291", "bonds_angstrom": {"Hf266": 1.869}}, {"atom": "Si4", "bonds_angstrom": {"H290": 1.481, "O110": 1.63, "Si10": 2.349, "Si15": 2.358}, "bond_angles_degrees": [103.0, 103.6, 110.5, 112.4, 112.4, 114.0]}]}, "near_atoms_in_HSE06_angstrom": {"start": {"H291": [0.06, 0.23, -1.27], "H290": [-0.41, -0.03, -0.73], "O155": [-2.18, -1.74, -0.69], "Si4": [-0.39, -0.34, 2.89], "O152": [0.63, 3.09, 0.0], "O110": [-1.48, -1.47, 2.41], "Hf266": [-1.5, -1.37, -2.53], "O199": [2.69, 1.6, -0.96], "O192": [0.97, -1.78, -2.79], "Si185": [2.24, 2.77, 0.05], "O187": [-2.41, 0.49, -2.83], "O134": [1.9, 0.59, -3.18], "O115": [2.58, 2.32, 1.55], "O267": [-1.35, 2.65, -2.64], "Si211": [2.85, 1.78, -2.59], "Si166": [2.16, -0.95, -3.59], "Si224": [-2.86, 2.01, -2.53], "O145": [-0.84, -3.38, -2.55], "Si10": [-1.69, 1.21, 4.06], "Si15": [1.14, -1.55, 4.18], "Si3": [-2.5, -2.69, 2.81], "O219": [-1.14, -0.85, -4.59], "Si19": [-2.98, -0.21, 5.43]}, "top, those over 0.1 Å from the start": {"H291": [0.0, 0.0, 0.0], "H290": [0.17, 0.15, 1.52]}, "end, those over 0.1 Å from the start": {"H291": [-0.47, 0.11, -1.49], "H290": [0.23, 0.19, 1.6], "Hf266": [-1.38, -1.25, -2.4], "O187": [-2.56, 0.49, -2.94], "O134": [1.99, 0.61, -3.24]}}, "run_times": ["r²SCAN relaxation in our DFT code (289 atoms): 156 s on 16 vCPUs (AMD EPYC).", "r²SCAN single point with a search for lower states in our DFT code, 5 runs (288 to 290 atoms): 184 to 445 s each on 32 vCPUs (AMD EPYC, Intel Xeon).", "sketches of the reaction's routes from a model of springs: 5 s on 2 vCPUs (AMD EPYC).", "searches for saddles and their ends with a learned potential, and not DFT (290 atoms): 130 s on one shared H100.", "r²SCAN single point in our DFT code, 2 runs (290 atoms): 151 to 252 s each on 16 vCPUs (AMD EPYC, Intel Xeon).", "r²SCAN relaxation of a reaction's end in our DFT code, 5 runs (288 to 290 atoms): 232 to 1,092 s each on 16 vCPUs (AMD EPYC, Intel Xeon).", "r²SCAN elastic band in our DFT code (290 atoms): 4,745 s on 32 vCPUs (Intel Xeon).", "HSE06 relaxation in our DFT code (289 atoms): 481 s on 32 vCPUs (AMD EPYC).", "HSE06 single point with a search for lower states in our DFT code (289 atoms): 74 s on one H100.", "HSE06 relaxation of a reaction's end in our DFT code, 3 runs (288 to 290 atoms): 34 to 36 s each on one H200.", "HSE06 elastic band in our DFT code (290 atoms): 735 s on one H200.", "HSE06 single point with a search for lower states in our DFT code, 4 runs (288 to 290 atoms): 56 to 89 s each on one H200.", "HISS single point with a search for lower states in our DFT code, 5 runs (288 to 290 atoms): 74 to 100 s each on one H200.", "RPBE single point with a search for lower states in our DFT code, 5 runs (288 to 290 atoms): 114 to 386 s each on 32 vCPUs (AMD EPYC, Intel Xeon).", "r²SCAN+rVV10 single point with a search for lower states in our DFT code, 5 runs (288 to 290 atoms): 104 to 1,051 s each on 32 vCPUs (AMD EPYC, Intel Xeon).", "LC-ωPBE single point with a search for lower states in our DFT code, 5 runs (288 to 290 atoms): 140 to 322 s each on one H200.", "r²SCAN displacements of hydrogen in our DFT code, 3 runs (290 atoms): 1,075 to 1,598 s each on 16 vCPUs (AMD EPYC, Intel Xeon)."]}